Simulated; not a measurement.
{"what": "The passage of one Ta atom through monolayer 1H-WSe₂ with O in place of one Se of the upper face.", "series": ["Metals through monolayer 1H-WSe₂ with O in place of one Se of the upper face (the metal changes)", "Ta through openings in monolayer 1H-WSe₂ (the opening changes)", "Ta through sheets with O in place of one chalcogen of the upper face (the sheet changes)"], "method": "Plane-wave PAW DFT in our DFT code, with a smooth cutoff about 540 eV, Gaussian smearing of 0.01 eV, a dipole correction and a search for lower electronic states at each minimum and top. Structures, and every value that names no other method, are from r²SCAN+rVV10 on Γ alone, at its own lattice constant. The values of HSE06+rVV10, rev-vdW-DF2, RPBE are single points at those structures, and not their own minima or saddles. HSE06's rVV10 has our DFT code's own fitted damping. RPBE has no dispersion. Each value under energies includes the change that r²SCAN+rVV10 gave on a Γ-centred 3×3 k-mesh. The periodic cell is neutral, with one guest, and the sheet free-standing, with no substrate, metal film or field. Energies are static, with no zero-point or thermal terms, and with collinear spin and no spin–orbit coupling.", "search": "The learned potential PET-MAD-S 1.6 proposed the structures: it dropped the atom on up to ten spots of each face (or of one, where they're alike) and put it at 16 random places in the sheet, all within 2.5 Å of the defect's middle, and relaxed 14 ways through, of which 2 had their minima relaxed in DFT. The minima and tops given here were then relaxed in r²SCAN+rVV10, with every atom free and the cell fixed, the tops by a climbing elastic band. The atom was also dropped into the widest channel, and straight over the potential's best landing, in r²SCAN+rVV10 itself. The path is the lowest over all those hops, which may be joined through copies by symmetry. Hops that looked far lower than the highest weren't climbed. No search was made for a path on which one of the sheet's atoms goes on in the guest's place, so a lower route may exist. Bands were split at their relaxed dips, which then count as stops. The landings and the path were chosen on the coarser k-mesh. In choosing the deepest minimum, one more within 0.15 eV of the lowest was also compared on the finer one.", "lab_check": "The barriers are unchecked, as we found no measured one for a metal's passage through a known opening. Against related measurements, mostly on supported sheets or bulk crystals, r²SCAN+rVV10 missed two of our marks. Taking a top under the free atom's energy plus 0.3 eV as passable, it gave 4 of 5 reported outcomes (3 of them inferred with DFT's help), but not the only one that was blocked, Au at bilayer silica. For K on graphene it gave a binding 46% (0.46 eV) stronger, and a height just over 7% lower, than those on graphite, against marks of 25% and 7%. It met our marks on 6 bond lengths in graphene's holes (1.2% off on average; 4 are EXAFS fits of N-doped carbon powders) and on adatoms' sites and magnetism (5 of 6 right, but not Co's site).", "known_errors": "The search can miss a lower path or minimum. A second one, with other random starts and twice the effort, moved 5 of 58 random cases' barriers by over 0.1 eV: one down by 0.4 eV (53%), and four up by 8 to 14%. Another learned potential led DFT to a barrier over 0.1 eV lower in 2 of 27 (by 4 to 5%), and to such a deeper minimum in 1 of 28 (by 7% of its binding). Cells about twice as large moved 10 barriers by 0.05 eV on average (1.5% of their mean, but 45% of the smallest), and their binding energies by up to 7%, though the cases that depend most on the k-mesh weren't among them. In 4 cases VASP, on the same structures, differed by up to 0.02 eV in the barrier (at most 8%) and up to 0.13 eV in the binding energy (29% of that one).", "definitions": "A minimum counts if the guest has pulled none of the sheet's atoms from its place and lies within 3.3 Å of the defect's axis, or else only where no other was found. A landing is the lowest such one that an atom dropped from that side relaxed into, which can lie within the sheet, or at which the proposed paths stopped at over 2.2 Å from the middle on that side, if the way from there has the same top. A barrier is the path's top over that landing, so it leaves out the energy to get away again afterwards. The binding energy is the free atom's and the empty sheet's, less that of the deepest minimum that counts, which needn't lie on the path. A height is over the sheet's middle plane, as that lies about the atom. The solid metal is bcc Ta. Where the atom slides on from such a landing, over humps of under 0.1 eV, to a minimum that still lies over 0.2 Å on its side, that is the landing instead.", "empty_sheet": {"cell": "W27Se53O1", "unstrained_lattice_constant_A": 3.299, "faces_are_alike": false, "widest_straight_channel_radius_to_the_nuclei_A": 1.84, "cell_moment_muB": {"r²SCAN+rVV10": 0.0, "HSE06+rVV10": 0.0, "rev-vdW-DF2": 0.0, "RPBE": 0.0}, "highest_filled_and_lowest_empty_level_from_the_upper_vacuum_eV": {"r²SCAN+rVV10": [-5.39, -3.72], "HSE06+rVV10": [-5.61, -3.57]}, "about": "This is the lowest form that was found from starts near the plain cut. One whose atoms have hopped to other sites could be lower.", "largest_move_as_the_opening_relaxed_A": 0.24}, "free_atom_moment_muB": {"r²SCAN+rVV10": 3.0, "HSE06+rVV10": 3.0, "rev-vdW-DF2": 3.0, "RPBE": 3.0}, "outcome": "From below the atom can stop at a height of -3.6 Å, but a way that never rises more than 0.1 eV above that leads on to a minimum that is 0.54 eV lower, in r²SCAN+rVV10 on the coarser k-mesh. So that minimum is taken as the landing. A trap lies on the path, out of which the atom has to climb about 3.3 eV in r²SCAN+rVV10, more than the barrier from above. On the way from below the atom meets a trap, out of which it has to climb about 2.3 eV in r²SCAN+rVV10, more than the barrier from that side. The highest hop stays outside the sheet, on one face, so the crossing itself is easier than the barrier. In r²SCAN+rVV10 the cell's moment is 1 μB at the upper landing and 3 at the top, so the barrier assumes that the spin changes freely on the way.", "energies": {"barrier_from_above_eV": {"r²SCAN+rVV10": 2.0, "HSE06+rVV10": 2.14, "rev-vdW-DF2": 2.07, "RPBE": 1.69}, "barrier_from_below_eV": {"r²SCAN+rVV10": 0.29, "HSE06+rVV10": 0.27, "rev-vdW-DF2": 0.2, "RPBE": 0.23}, "binding_energy_eV": {"r²SCAN+rVV10": 3.87, "HSE06+rVV10": 3.91, "rev-vdW-DF2": 3.93, "RPBE": 2.94}, "top_over_the_free_atom_eV": {"r²SCAN+rVV10": -1.7, "HSE06+rVV10": -1.56, "rev-vdW-DF2": -1.62, "RPBE": -0.97}, "top_over_the_deepest_minimum_eV": {"r²SCAN+rVV10": 2.17, "HSE06+rVV10": 2.34, "rev-vdW-DF2": 2.31, "RPBE": 1.97}, "deepest_minimum_over_the_solid_metal_eV": {"r²SCAN+rVV10": 4.44}, "top_over_the_solid_metal_eV": {"r²SCAN+rVV10": 6.61}, "deepest_minimum_over_an_adatom_on_the_perfect_sheet_eV": {"r²SCAN+rVV10": -1.88, "HSE06+rVV10": -2.06, "rev-vdW-DF2": -2.1, "RPBE": -1.75}, "top_over_an_adatom_on_the_perfect_sheet_eV": {"r²SCAN+rVV10": 0.29, "HSE06+rVV10": 0.29, "rev-vdW-DF2": 0.21, "RPBE": 0.22}}, "agreement": {"barrier_from_above": "The 4 functionals span 0.45 eV (23% of r²SCAN+rVV10's value), and agree on the sign.", "binding_energy": "The 4 functionals span 0.99 eV (26% of r²SCAN+rVV10's value), and agree on the sign.", "top_over_the_free_atom": "The 4 functionals span 0.73 eV (43% of r²SCAN+rVV10's value), and agree on the sign."}, "landing_from_above": {"height_A": 2.04, "nearest_neighbours_A": {"O": [1.86], "W": [2.54, 3.36, 3.37], "Se": [2.56, 2.56]}, "guest_hirshfeld_moment_muB": 1.11, "guest_bader_charge_e": 1.28, "sheet_bonds_opened": ["O–W from 2.06 to 3.30 Å"], "largest_move_of_a_sheet_atom_A": 0.75, "cell_moment_muB": {"r²SCAN+rVV10": 1.0, "HSE06+rVV10": 1.0, "rev-vdW-DF2": 1.0, "RPBE": 1.0}, "highest_filled_and_lowest_empty_level_from_the_upper_vacuum_eV": {"r²SCAN+rVV10": [-4.18, -3.85], "HSE06+rVV10": [-4.35, -3.71]}}, "landing_from_below": {"height_A": -3.23, "nearest_neighbours_A": {"Se": [2.51, 2.53, 2.54], "W": [3.21]}, "guest_hirshfeld_moment_muB": 3.02, "guest_bader_charge_e": 0.73, "largest_move_of_a_sheet_atom_A": 0.17, "cell_moment_muB": {"r²SCAN+rVV10": 5.0, "HSE06+rVV10": 5.0, "rev-vdW-DF2": 5.0, "RPBE": 5.0}, "highest_filled_and_lowest_empty_level_from_the_upper_vacuum_eV": {"r²SCAN+rVV10": [-4.44, -3.87], "HSE06+rVV10": [-4.63, -3.69]}}, "deepest_minimum": {"height_A": 1.55, "nearest_neighbours_A": {"O": [1.97], "W": [2.41, 2.88, 2.97], "Se": [2.51, 2.67, 2.69]}, "guest_hirshfeld_moment_muB": 0.17, "guest_bader_charge_e": 1.34, "sheet_bonds_opened": ["O–W from 2.06 to 3.29 Å", "Se–W from 2.55 to 3.62 Å"], "largest_move_of_a_sheet_atom_A": 0.86, "cell_moment_muB": {"r²SCAN+rVV10": 1.0, "HSE06+rVV10": 1.0, "rev-vdW-DF2": 1.0, "RPBE": 1.0}, "highest_filled_and_lowest_empty_level_from_the_upper_vacuum_eV": {"r²SCAN+rVV10": [-4.51, -4.06], "HSE06+rVV10": [-4.76, -3.91]}}, "top_of_the_path": {"height_A": -3.12, "nearest_neighbours_A": {"Se": [2.45, 2.5, 2.56], "W": [3.13]}, "guest_hirshfeld_moment_muB": 2.38, "guest_bader_charge_e": 0.84, "sheet_bonds_opened": ["Se–W from 2.54 to 3.07 Å"], "largest_move_of_a_sheet_atom_A": 0.51, "cell_moment_muB": {"r²SCAN+rVV10": 3.0, "HSE06+rVV10": 3.0, "rev-vdW-DF2": 3.0, "RPBE": 3.0}, "highest_filled_and_lowest_empty_level_from_the_upper_vacuum_eV": {"r²SCAN+rVV10": [-4.41, -4.05], "HSE06+rVV10": [-4.64, -3.84]}, "energy_of_bending_the_sheet_alone_eV": 1.06}, "lower_minimum_with_an_atom_of_the_sheet_out_of_its_place": {"under_the_deepest_that_counts_eV": 1.82, "height_A": 2.05, "from_the_axis_A": 0.66, "nearest_neighbours_A": {"O": [1.74], "Se": [2.7, 2.7], "W": [2.7, 2.7, 3.14]}, "sheet_bonds_opened": ["O–W from 2.06 to 4.05 Å", "O–W from 2.06 to 4.05 Å", "O–W from 2.06 to 3.52 Å"]}, "path": {"about": "From above to below, in r²SCAN+rVV10, without the finer mesh. Energies count from the landing from above, and the images' include the smearing's entropy.", "steps": [{"minimum_eV": 0.0, "height_A": 2.04, "nearest_neighbours_A": {"O": [1.86], "W": [2.54, 3.36, 3.37], "Se": [2.56, 2.56]}}, {"hop": "climbed", "top_eV": 0.23, "images_height_A": [2.04, 2.03, 1.95, 1.74, 1.62], "images_eV": [0.0, 0.07, 0.28, 0.11, 0.01], "images_cell_moment_muB": [1.0, 1.0, 1.0, 1.0, 1.0]}, {"minimum_eV": 0.01, "height_A": 1.62, "nearest_neighbours_A": {"O": [1.89], "Se": [2.5, 2.54], "W": [2.52, 2.66, 3.17]}}, {"hop": "climbed", "top_eV": 0.51, "images_height_A": [1.62, 1.18, 1.08, 0.77, 0.28, -0.02], "images_eV": [0.01, 0.26, 0.29, 0.51, 0.06, -0.18], "images_cell_moment_muB": [1.0, 1.0, 1.0, 1.0, 1.0, 1.0]}, {"minimum_eV": -0.18, "height_A": -0.02, "nearest_neighbours_A": {"O": [2.04], "Se": [2.53, 2.63, 2.69, 2.74, 2.77], "W": [2.53, 2.66, 2.69, 3.38]}}, {"hop": "climbed", "top_eV": 1.08, "images_height_A": [-0.02, -0.26, -0.5, -0.71, -1.1, -1.14, -1.45, -1.79, -2.14], "images_eV": [-0.18, 0.33, 0.47, 0.48, 1.08, 0.41, 0.25, -0.39, -1.23], "images_cell_moment_muB": [1.0, 1.0, 1.0, 1.0, 1.0, 1.0, 1.0, 1.0, 1.0]}, {"minimum_eV": -1.23, "height_A": -2.14, "nearest_neighbours_A": {"Se": [2.32, 2.66, 2.66], "W": [2.67, 2.67, 3.15]}}, {"hop": "climbed", "top_eV": 2.03, "images_height_A": [-2.14, -2.15, -2.3, -2.35, -2.54, -3.12, -3.23], "images_eV": [-1.23, -0.95, 0.39, 1.42, 1.74, 2.03, 1.74], "images_cell_moment_muB": [1.0, 1.0, 1.0, 1.0, 1.0, 3.0, 5.0]}, {"minimum_eV": 1.74, "height_A": -3.23, "nearest_neighbours_A": {"Se": [2.51, 2.53, 2.54], "W": [3.21]}}], "crosses_this_far_from_the_axis_A": 1.5}, "structures": {"about": "Cartesian positions in Å, from r²SCAN+rVV10, of the guest and of 24 of the sheet's atoms about its way.", "cell": [[14.846, 8.572, 0.0], [-14.846, 8.572, 0.0], [0.0, 0.0, 17.0]], "empty": ["W 3.28 -1.89 -0.03", "W 1.55 0.89 -0.09", "Se 3.20 0.01 1.63", "Se 3.30 0.01 -1.69", "Se -4.93 2.85 1.68", "Se -4.95 2.86 -1.65", "W -1.55 0.89 -0.09", "O 0.00 0.00 0.94", "Se 0.00 0.00 -1.90", "W -3.29 3.79 0.00", "Se -1.61 2.77 1.63", "Se -1.66 2.85 -1.69", "W 0.00 3.79 -0.03", "Se 1.61 2.77 1.63", "Se 1.66 2.85 -1.69", "W -3.28 -1.89 -0.03", "Se -1.59 -2.78 1.63", "Se -1.64 -2.86 -1.69", "W 0.00 -1.79 -0.09", "Se 1.59 -2.78 1.63", "Se 1.64 -2.86 -1.69", "W -4.93 0.96 0.00", "Se -3.20 0.01 1.63", "Se -3.30 0.01 -1.69"], "landing_from_above": ["Ta -0.95 0.55 2.08", "W 3.31 -1.91 -0.03", "W 1.69 0.88 0.02", "Se 3.36 -0.04 1.67", "Se 3.30 0.01 -1.68", "Se -4.97 2.87 1.61", "Se -4.96 2.87 -1.73", "W -2.00 1.16 -0.14", "O 0.54 -0.31 1.36", "Se -0.12 0.07 -1.55", "W -3.30 3.82 -0.06", "Se -1.67 2.98 1.76", "Se -1.61 2.99 -1.78", "W 0.00 3.82 0.03", "Se 1.62 2.78 1.71", "Se 1.64 2.81 -1.61", "W -3.31 -1.92 0.03", "Se -1.60 -2.80 1.71", "Se -1.62 -2.83 -1.61", "W 0.08 -1.91 0.02", "Se 1.71 -2.89 1.67", "Se 1.64 -2.86 -1.68", "W -4.96 0.95 -0.06", "Se -3.41 -0.05 1.76", "Se -3.39 -0.10 -1.77"], "landing_from_below": ["Ta -1.73 1.00 -3.39", "W 3.28 -1.89 -0.02", "W 1.56 0.90 -0.10", "Se 3.19 0.01 1.63", "Se 3.32 0.02 -1.69", "Se -4.93 2.85 1.68", "Se -4.97 2.87 -1.67", "W -1.55 0.89 -0.18", "O -0.01 0.01 0.88", "Se 0.10 -0.06 -2.03", "W -3.31 3.79 -0.01", "Se -1.60 2.74 1.57", "Se -1.66 2.94 -1.77", "W 0.03 3.79 -0.04", "Se 1.61 2.76 1.63", "Se 1.68 2.85 -1.71", "W -3.27 -1.92 -0.04", "Se -1.59 -2.77 1.63", "Se -1.63 -2.88 -1.71", "W 0.00 -1.80 -0.10", "Se 1.58 -2.77 1.63", "Se 1.64 -2.88 -1.69", "W -4.94 0.97 -0.01", "Se -3.18 0.02 1.57", "Se -3.38 -0.03 -1.76"], "deepest_minimum": ["Ta 0.74 -1.21 1.51", "W 3.24 -2.08 0.16", "W 1.48 1.16 0.05", "Se 3.11 -0.01 1.78", "Se 3.18 -0.06 -1.47", "Se -4.92 2.85 1.66", "Se -4.96 2.87 -1.67", "W -1.59 1.00 -0.05", "O -0.08 0.57 1.30", "Se 0.01 0.06 -1.80", "W -3.31 3.85 -0.02", "Se -1.66 2.90 1.62", "Se -1.67 2.90 -1.70", "W 0.00 3.86 -0.03", "Se 1.60 2.98 1.73", "Se 1.66 2.91 -1.72", "W -3.28 -1.87 -0.11", "Se -1.47 -2.74 1.46", "Se -1.90 -2.96 -1.97", "W -0.01 -2.13 -0.58", "Se 1.99 -3.27 2.21", "Se 1.86 -3.01 -1.81", "W -4.92 0.96 -0.01", "Se -3.21 0.00 1.61", "Se -3.28 0.06 -1.72"], "top_of_the_path": ["Ta -1.55 1.00 -3.27", "W 3.28 -1.89 -0.04", "W 1.57 0.88 -0.18", "Se 3.17 0.02 1.60", "Se 3.36 0.00 -1.72", "Se -4.95 2.85 1.71", "Se -4.99 2.88 -1.65", "W -1.60 0.96 -0.14", "O -0.05 0.03 0.77", "Se 0.31 -0.21 -2.24", "W -3.34 3.80 0.03", "Se -1.62 2.78 1.61", "Se -1.71 2.95 -1.71", "W 0.02 3.76 -0.05", "Se 1.60 2.73 1.59", "Se 1.68 2.85 -1.74", "W -3.24 -1.90 -0.04", "Se -1.58 -2.77 1.61", "Se -1.63 -2.89 -1.73", "W 0.01 -1.82 -0.15", "Se 1.58 -2.76 1.62", "Se 1.67 -2.92 -1.70", "W -4.94 0.98 0.01", "Se -3.19 0.02 1.60", "Se -3.35 0.02 -1.73"]}, "run_times": ["relaxation with r²SCAN+rVV10 in our DFT code (3 atoms): 8 s on 8 vCPUs (AMD EPYC).", "starting structures, relaxed by the learned potential PET-MAD-S 1.6 (81 atoms): 41 s on 4 vCPUs (AMD EPYC).", "r²SCAN+rVV10 relaxations in our DFT code, with searches for lower electronic states, 22 runs (81 to 82 atoms): 166 to 1,927 s each on 16 vCPUs (AMD EPYC, AMD EPYC 9755, Intel Xeon).", "a search for resting places and paths, by the learned potential PET-MAD-S 1.6 (82 atoms): 1,884 s on 8 vCPUs (AMD EPYC).", "r²SCAN+rVV10 climbing elastic band in our DFT code, with a search for lower electronic states at its top, 10 runs (82 atoms): 1,605 to 26,679 s each on 16 vCPUs (AMD EPYC, Intel Xeon).", "single points in our DFT code, with searches for lower electronic states, by r²SCAN+rVV10, rev-vdW-DF2, RPBE, 7 runs (1 to 82 atoms): 60 to 3,817 s each on 16 vCPUs (AMD EPYC, Intel Xeon, Intel Xeon 6975P-C).", "HSE06+rVV10 single point in our DFT code, started from r²SCAN+rVV10's, with searches for lower electronic states, 5 runs (1 to 82 atoms): 27 to 94 s each on one H100.", "single points in our DFT code, with searches for lower electronic states, by r²SCAN+rVV10 (81 atoms): 276 s on 16 vCPUs (Intel Xeon 6975P-C).", "HSE06+rVV10 single point in our DFT code, started from r²SCAN+rVV10's, with searches for lower electronic states (81 atoms): 51 s on one H200.", "r²SCAN+rVV10 relaxation of the solid metal in our DFT code (1 atoms): 10 s on 8 vCPUs (AMD EPYC)."]}